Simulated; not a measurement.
{"formula": "ScZrRu", "space_group": "C2/m", "property": "electric field gradients and quadrupole couplings", "method": {"name": "r²SCAN", "program": "dft", "known_error": "In our tests on 74 crystals, 83 quadrupole couplings of various elements lay typically 10% from the measured ones, and within 25% four times in five, though small ones can be far off."}, "notes": ["The gradients are for atoms at rest. Vzz is the tensor's principal value of largest size. A coupling is the size of eQVzz/h, for the isotope's tabulated quadrupole moment Q (Stone, IAEA, INDC(NDS)-0833, 2021)."], "caution": "Some of these results are doubtful; see the notes after them.", "values": {"sites": {"Sc": {"Vzz_1e21_V_per_m2": -4.8, "asymmetry": 1.0, "isotope": "45Sc", "quadrupole_coupling_size_MHz": 25.5, "highest_NQR_line_MHz": 4.89}, "Zr": {"Vzz_1e21_V_per_m2": -6.0, "asymmetry": 0.7, "isotope": "91Zr", "quadrupole_coupling_size_MHz": 25.5, "highest_NQR_line_MHz": 7.1}, "Ru": {"Vzz_1e21_V_per_m2": -15.4, "asymmetry": 0.64, "isotope": "101Ru", "quadrupole_coupling_size_MHz": 171, "highest_NQR_line_MHz": 48.1}}}, "structure": {"cell": {"a": 5.978, "b": 9.216, "c": 5.18, "beta": 122.18}, "sites": [["Sc", "4i", 0.188, 0, 0.3603], ["Zr", "4g", 0, 0.3196, 0], ["Ru", "4h", 0, 0.2484, 0.5]], "relaxed_in": "r²SCAN", "starting_structure": "a calculated one from the Alexandria database"}, "ground_state": {"method": "r²SCAN", "program": "dft", "energy_above_hull_meV_per_atom": 92, "magnetic_order": "none"}, "notes_on_the_results": {"notes": ["At Zr and Ru, a coarser mesh of k-points may change the gradient by up to a quarter, or by 0.04 × 10²¹ V/m² where it is small.", "Where the asymmetry is near 1, Vzz's sign and axis say little."]}, "run_times": {"this_property": ["r²SCAN single point with electric field gradients, 2 runs (6 atoms): 19 s (12×12×12 k-mesh) and 48 s (3,600 k-points) on 16 vCPUs (Intel Xeon)."]}}